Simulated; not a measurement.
{"formula": "Fe3Co", "space_group": "Cmmm", "property": "electric field gradients and quadrupole couplings", "method": {"name": "r²SCAN", "program": "dft", "known_error": "In our tests on 74 crystals, none a known magnet or with a U, 83 quadrupole couplings lay typically 10% from the measured ones, but small ones can be far off, and in four salts with nearly degenerate d orbitals Fe's Mössbauer splittings were mostly 1.6 to 3 times too large."}, "notes": ["The gradients are for atoms at rest. Vzz is the tensor's principal value of largest size. A coupling is the size of eQVzz/h, for the isotope's tabulated quadrupole moment Q (Stone, IAEA, INDC(NDS)-0833, 2021). A site's number counts its element's sites in the structure's order.", "The gradients are those of the magnetic state, whose order, uneven filling of the orbitals or slight distortion can give a site a gradient or an asymmetry that the structure's symmetry forbids. Where it makes a site's atoms differ, the largest is given. An NQR line leaves out the hyperfine field of that order, which would split it.", "The remaining notes are on the crystal's structure and ground state.", "r²SCAN puts the magnetic metals Cr, Fe and Co too low in energy beside many of their compounds, so one that has been made can seem unstable, most of all where that element is among its competing phases.", "r²SCAN can give a metal moments that are too large, or that the real one lacks, and can choose the wrong order."], "caution": "Some of these results are doubtful; see the notes after them.", "structure": {"cell": {"a": 2.847, "b": 4.025, "c": 8.027}, "sites": [["Fe", "2a", 0, 0, 0], ["Fe", "4l", 0, 0.5, 0.2531], ["Co", "2d", 0, 0, 0.5]], "relaxed_in": "r²SCAN", "starting_structure": "a calculated one from the Alexandria database"}, "values": {"sites": {"Fe1": {"Vzz_1e21_V_per_m2": 0.39, "asymmetry": 0.54}, "Fe2": {"Vzz_1e21_V_per_m2": 1.11, "asymmetry": 0.23}, "Co": {"Vzz_1e21_V_per_m2": -3.21, "asymmetry": 0.11, "Vzz_axis": "along c", "isotope": "59Co", "quadrupole_coupling_size_MHz": 32.6, "highest_NQR_line_MHz": 6.98}}}, "ground_state": {"method": "r²SCAN", "program": "dft", "energy_above_hull_meV_per_atom": 51, "magnetic_order": "ferromagnetic"}, "notes_on_the_results": {"notes": ["By Löwdin's projections, Co's d orbitals hold 7.72 electrons, and dxy + dx²−y² − (dxz + dyz)/2 − dz² is −0.09, with z along the axis of Vzz. These counts move charge from anions to cations, so they compare only between sites with like neighbours, and to about 0.03 electron. A positive imbalance makes Vzz more positive, but uneven p orbitals, which aren't counted, often outweigh it.", "At Fe1 and Fe2, a coarser mesh of k-points may change the gradient by up to a quarter, or by 0.04 × 10²¹ V/m² where it is small.", "The remaining notes are on the crystal's structure and ground state.", "Another structure of this formula, one from the Materials Project in space group P4/mmm, lies 45 meV per atom below the crystal."]}, "run_times": {"this_property": ["r²SCAN single point with electric field gradients, 2 runs (4 atoms, spin-polarised): 58 s (8,000 k-points) and 2.2 min (21,294 k-points) on 16 vCPUs (AMD EPYC).", "r²SCAN single point (4 atoms, 4,608 k-points, spin-polarised): 29 s on 16 vCPUs (AMD EPYC).", "Together these used 59 vCPU-minutes."]}}